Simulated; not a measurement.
{"formula": "ZnAlF5·2H2O", "space_group": "Imma", "property": "electric field gradients and quadrupole couplings", "method": {"name": "r²SCAN", "program": "dft", "known_error": "In our tests on 74 crystals, 83 quadrupole couplings of various elements lay typically 10% from the measured ones, and within 25% four times in five, though small ones can be far off."}, "notes": ["The gradients are for atoms at rest. Vzz is the tensor's principal value of largest size. A coupling is the size of eQVzz/h, for the isotope's tabulated quadrupole moment Q (Stone, IAEA, INDC(NDS)-0833, 2021). A site's number counts its element's sites in the structure's order.", "Our tests had no ²H. Where water or a CH₃, NH₃ or NH₄ group turns, a measured coupling is an average, and can be far smaller.", "The remaining notes are on the crystal's structure and ground state.", "The gap in r²SCAN is typically 20 to 30% too narrow, by our tests."], "caution": "Some of these results are doubtful; see the notes after them.", "structure": {"cell": {"a": 7.183, "b": 10.399, "c": 6.44}, "sites": [["Zn", "4a", 0, 0, 0], ["Al", "4c", 0.25, 0.25, 0.25], ["O", "8h", 0, 0.0687, 0.7067], ["H", "16j", 0.1082, 0.0905, 0.6231], ["F", "4e", 0, 0.25, 0.3131], ["F", "16j", 0.2131, 0.1277, 0.0571]], "relaxed_in": "r²SCAN", "starting_structure": "a calculated one from the Materials Project"}, "values": {"sites": {"Zn": {"Vzz_1e21_V_per_m2": -4.36, "asymmetry": 0.1, "isotope": "67Zn", "quadrupole_coupling_size_MHz": 12.8, "highest_NQR_line_MHz": 3.85}, "Al": {"Vzz_1e21_V_per_m2": 1.42, "asymmetry": 0.08, "Vzz_axis": "towards a neighbouring F", "isotope": "27Al", "quadrupole_coupling_size_MHz": 5.04, "highest_NQR_line_MHz": 1.51}, "O": {"Vzz_1e21_V_per_m2": -16.5, "asymmetry": 0.51, "isotope": "17O", "quadrupole_coupling_size_MHz": 10.2, "highest_NQR_line_MHz": 2.93}, "H": {"Vzz_1e21_V_per_m2": 3.71, "asymmetry": 0.15, "isotope": "2H", "quadrupole_coupling_size_MHz": 0.256, "highest_NQR_line_MHz": 0.202}, "F1": {"Vzz_1e21_V_per_m2": 11.1, "asymmetry": 0.12}, "F2": {"Vzz_1e21_V_per_m2": 7.81, "asymmetry": 0.83}}}, "ground_state": {"method": "r²SCAN", "program": "dft", "energy_above_hull_meV_per_atom": 0, "magnetic_order": "none"}, "notes_on_the_results": {"notes": ["Among the atoms of Al, Vzz lies along 2 different directions.", "By Löwdin's projections, Al's p orbital along the axis of Vzz holds 0.36 electrons, and the two across it 0.37 each on average. These counts move charge from anions to cations, so they compare only between sites with like neighbours, and to about 0.03 electron. In our tests an imbalance of under 0.2 electron followed the gradient poorly.", "Where the asymmetry is near 1, Vzz's sign and axis say little."]}, "run_times": {"this_property": ["r²SCAN single point with electric field gradients (26 atoms, 192 k-points): 6 s on 16 vCPUs (AMD EPYC).", "r²SCAN single point (26 atoms, 192 k-points): 8 s on 16 vCPUs (AMD EPYC).", "Together these used 3.7 vCPU-minutes."]}}